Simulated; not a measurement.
{"formula": "UCmO4", "space_group": "R-3m", "property": "altermagnetism and spin splitting", "method": {"name": "r²SCAN+U (U = 1 eV on uranium)", "program": "dft", "known_error": "Its classing of a given order agreed with a second analysis for all 137 antiferromagnets in our tests, so it is as sure as the calculated order and structure."}, "notes": ["These values belong to the calculated collinear order, which may well not be the real one, and another order would have others.", "The values leave out spin–orbit coupling.", "The remaining notes are on the crystal's structure and ground state.", "Nearly all the compounds of Cm from which the hull is built are copies of like elements' compounds, so a missing competing phase is likelier than usual.", "The moments on uranium are the spins alone, without the orbital moment, which opposes the spin and is usually as large or larger. The real moments on uranium, and their order, may be quite different, or they may vanish.", "An order of f orbitals can distort a crystal far more here than it really does.", "In our tests on UO₂, CeO₂ and CeF₃, the gap in r²SCAN+U was about 1 to 3 eV too narrow (against the measured gaps in Chen and Kaltsoyannis, J. Phys. Chem. C 126, 11426, 2022; Lukens et al., Chemical Science, 2023; and Itoh et al., Journal of Luminescence, 2009).", "With spin–orbit coupling a gap in r²SCAN+U is usually too narrow, so it needn't be nearer the real one than the gap without.", "r²SCAN+U can choose the wrong magnetic order, or give one to a crystal that really has none."], "caution": "The crystal's structure or ground state is in some doubt; see the notes after the results.", "values": {"is_altermagnet": false, "largest_spin_moment_within_a_sphere_μB": 6.45}, "structure": {"cell": {"a": 3.909, "c": 18.353}, "sites": [["U", "3a", 0, 0, 0], ["Cm", "3b", 0, 0, 0.5], ["O", "6c", 0, 0, 0.1165], ["O", "6c", 0, 0, 0.3665]], "relaxed_in": "r²SCAN+U (U = 1 eV on uranium)", "starting_structure": "a guess, made by putting other elements into another crystal's structure, with its cell estimated from like compounds, by learned potentials and a fit to DFT's volumes"}, "ground_state": {"method": "r²SCAN+U", "program": "dft", "energy_above_hull_meV_per_atom": 0, "magnetic_order": "antiferromagnetic"}, "notes_on_the_results": {"notes": ["In the calculated order, spins are opposed in 1/3 of the Cm–U pairs at 3.80 Å and in 2/3 of the Cm–Cm pairs at 3.91 Å. The real crystal's pattern can be another.", "It isn't an altermagnet, since a translation takes one spin's atoms to the other's, which makes the two spins' bands the same at every k-point. None of the orders that were searched is one.", "The remaining notes are on the crystal's structure and ground state.", "An order of the f orbitals strains the crystal by up to 2.0% and shifts atoms by up to 0.02 Å, which is averaged out in the structure that is given."]}}